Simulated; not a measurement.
{"formula": "Li3N", "space_group": "P6_3/mmc", "property": "relaxed structure and formation energy", "method": {"name": "r²SCAN", "program": "dft", "known_error": "On compounds other than oxides and halides in our tests, it missed measured formation enthalpies by 0.06 eV per atom and volumes by 1.6% on average. Its competing phases and elements may have used any of our builds. Put on one zero, their energies agreed within 0.13 meV per atom in nine of ten, but about one magnetic run in fifty ended in another state."}, "notes": ["A learned potential took the relaxation's first steps, and DFT finished it. No distortion of lower symmetry was looked for, except any that an order of spins or orbitals brings, so the crystal may be unstable against one.", "The hull is built from a list of measured and predicted phases of these elements, in the same method. Most of those were relaxed by a learned potential and then loosely by DFT, which in a few left the potential's cell as it was.", "A label such as Li1 counts that element's sites, in the structure's order.", "The formation energy is relative to bcc Li and N₂ molecules.", "A real form can lie above another if it is made at high pressure or temperature. DFT can also misrank two forms, as r²SCAN puts rutile above anatase, and hcp Co above bcc.", "The gap in r²SCAN is typically 20 to 30% too narrow, by our tests."], "structure": {"cell": {"a": 3.523, "c": 6.267}, "sites": [["Li", "2b", 0, 0, 0.25], ["Li", "4f", "1/3", "2/3", 0.5773], ["N", "2c", "1/3", "2/3", 0.25]], "relaxed_in": "r²SCAN", "before_relaxation": {"source": "a calculated one from the Materials Project", "space_group": "P6_3/mmc", "cell": {"a": 3.524, "c": 6.26}, "sites": [["Li", "2b", 0, 0, 0.25], ["Li", "4f", "1/3", "2/3", 0.577], ["N", "2c", "1/3", "2/3", 0.25]]}}, "values": {"formation_energy_eV_per_atom": -0.438, "energy_above_hull_meV_per_atom": 8, "cohesive_energy_eV_per_atom": 2.82, "band_gap_eV": 1.8, "gap_is_direct": false, "least_direct_gap_eV": 2.76, "density_g_per_cm3": 1.72, "volume_Å3_per_atom": 8.42, "magnetic_order": "none", "dimensions_of_bonding": 3, "is_polar": false, "nearest_neighbours_Å": {"Li–N": 2.03}, "neighbours": {"Li1": "3 N at 2.03 Å [LiN₃ trigonal plane]", "Li2": "4 N (1 at 2.05 and 3 at 2.30 Å) and 7 Li (1 at 2.17, 3 at 2.25 and 3 at 2.30 Å) [LiN₄ tetrahedron, uneven bonds, angles 100 to 118°]", "N": "11 Li (3 at 2.03, 2 at 2.05 and 6 at 2.30 Å)"}, "lowest_mixture_of_other_formulas": [{"formula": "LiN", "space_group": "Immm", "share_of_atoms": 0.5, "formation_energy_eV_per_atom": -0.388, "structure_is_from": "OQMD"}, {"formula": "Li", "share_of_atoms": 0.5}], "energy_above_that_mixture_meV_per_atom": -244}, "measured": ["Measured on Li3N (hexagonal alpha-Li3N, P6/mmm): band gap 2.18 eV (single crystal, optical measurement).", "Measured on Li3N (P6/mmm): band gap 2.2 eV (300 K).", "Measured on Li3N (P6/mmm): density 1.27 g/cm³.", "Measured on Li3N (phase not stated): density 1.27 g/cm³ (hexagonal).", "Measured on Li3N (P6/mmm): formation enthalpy -165 kJ/mol (298 K).", "Measured on Li3N (P6/mmm): formation enthalpy -164.93 kJ/mol (298 K, solution calorimetry).", "Measured on Li3N (P6/mmm): formation enthalpy -164.56 kJ/mol (298 K).", "Measured on Li3N (P6/mmm): volume 11.36 Å³/atom (diffraction)."], "notes_on_the_results": {"notes": ["Through its 3 N, Li1 shares edges with 6 Li, and corners with 18 Li (Li–N–Li 90 to 152°). Through its 4 N, Li2 shares a face with 1 Li, edges with 6 Li, and corners with 25 Li (Li–N–Li 90 to 180°).", "The crystal lies 8 meV per atom above another structure of this formula, a measured one (COD 4311893) in space group P6/mmm. That structure has a formation energy of −0.446 eV per atom and 10.9 Å³ per atom, and is listed with 4 atoms in its primitive cell. On its own mesh of k-points, that structure's gap is 1.5 eV in r²SCAN.", "The relaxed crystal is itself among the listed phases, one from the Materials Project, and the Materials Project or the COD lists a sample in its space group.", "No moments survive from a start with parallel spins.", "The band gap is indirect, from Γ to K. The least direct gap lies at K."]}, "run_times": {"relaxation_and_ground_state": ["r²SCAN single point, 2 runs (8 atoms): 7 s (196 k-points, spin-polarised) and 8 s (726 k-points) on 4 vCPUs (AMD EPYC).", "r²SCAN relaxation (8 atoms, 196 k-points, 6 steps): 6 s on 4 vCPUs (AMD EPYC).", "r²SCAN single point with band energies, 2 runs (8 atoms, 196 k-points): 5 s (bands at 6 k-points) and 6 s (bands at 91 k-points) on 4 vCPUs (AMD EPYC).", "Together these used 2.1 vCPU-minutes."]}}